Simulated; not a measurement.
{"series": "Sc(CH3NCH2)* → Sc* + CH3NCH2*, on the clean faces of conductors", "what_changes": "the face", "about": "These values are gathered from the members' own records, and the series may have further members that aren't given here. A pair of members is compared in the methods that have both. The methods disagree on it if two put it in opposite orders, each by more than any stated margin, and it's otherwise too close to tell if one is within that margin. Signs are counted likewise. A percentage is null where the mean size is within the margin. Agreement between methods doesn't show that they're right.", "quantities": [{"quantity": "the reaction's energy, in eV", "methods_and_checks": ["Plane-wave PAW DFT. rev-vdW-DF2 made the structures and vibrations, from starts that learned potentials proposed, and r²SCAN+rVV10, optB88-vdW and RPBE are single points on those structures. optB88-vdW is close kin to rev-vdW-DF2, so their agreement shows little, and RPBE has no dispersion, so it binds large fragments too weakly. A star marks what is adsorbed. Each fragment is alone in its cell on a clean face, where a film that grows is crowded and rough. Energies are electronic, with no zero-point energy unless they say so. Against 9 binding energies of H, O and small molecules on Ru, Rh and Ir, derived from measurements, the mean absolute error was 0.33 eV (29% of the mean size) in rev-vdW-DF2, 0.49 (43%) in r²SCAN+rVV10, 0.33 (29%) in optB88-vdW and 0.29 (25%) in RPBE. In rev-vdW-DF2, all of them were too strong. RPBE's error is mostly that of NH₃ and two alkanes, which it binds too weakly or not at all. In rev-vdW-DF2, 7 differences between them of over 0.2 eV (0.61 on average) were 25% off, and 100% had the right sign. So rev-vdW-DF2 missed our pass mark (0.2 eV and 25%, with differences under 50% off and 85% right in sign). Trends between faces are barely tested. No measured case had a halogen, a precursor or a large ligand, or was on Mo or a compound. In all 26 whole reactions that were checked against tabulated enthalpies (of metal halides, carbonyls and RuO₄), all four methods put the way from the gaseous precursor to the film too far uphill, by a mean 1.6 to 1.9 eV a molecule (47% to 57% of the mean size). Their spread doesn't show this error, and how it's shared among the steps is unknown."], "members": [{"member": "Al₃Sc(111)", "rev-vdW-DF2": 0.44, "r²SCAN+rVV10": 0.44, "optB88-vdW": 0.45, "RPBE": 0.53}, {"member": "ScSi(010)", "rev-vdW-DF2": 1.58, "r²SCAN+rVV10": 1.81, "optB88-vdW": 1.57, "RPBE": 1.43}], "agreement": {"margin": 0.05, "all methods but RPBE": {"on_each_member's_sign": {"agree": 2, "disagree": 0}, "on_each_pair's_order": {"agree": 1, "disagree": 0}}, "all methods": {"on_each_member's_sign": {"agree": 2, "disagree": 0}, "on_each_pair's_order": {"agree": 1, "disagree": 0}}, "r²SCAN+rVV10 against rev-vdW-DF2": {"on_each_member's_sign": {"agree": 2, "disagree": 0}, "on_each_pair's_order": {"agree": 1, "disagree": 0}, "mean_difference": 0.115, "mean_absolute_difference_as_percent_of_the_mean_size": 11.4, "mean_absolute_difference_in_changes_between_members_as_percent_of_their_mean_size": 20.2}, "optB88-vdW against rev-vdW-DF2": {"on_each_member's_sign": {"agree": 2, "disagree": 0}, "on_each_pair's_order": {"agree": 1, "disagree": 0}, "mean_difference": 0.0, "mean_absolute_difference_as_percent_of_the_mean_size": 1.0, "mean_absolute_difference_in_changes_between_members_as_percent_of_their_mean_size": 1.8}, "RPBE against rev-vdW-DF2": {"on_each_member's_sign": {"agree": 2, "disagree": 0}, "on_each_pair's_order": {"agree": 1, "disagree": 0}, "mean_difference": -0.03, "mean_absolute_difference_as_percent_of_the_mean_size": 11.9, "mean_absolute_difference_in_changes_between_members_as_percent_of_their_mean_size": 21.1}}}, {"quantity": "the barrier, as the rise from the reactants to the highest of them, the top and the products, in eV", "methods_and_checks": ["Plane-wave PAW DFT. rev-vdW-DF2 made the structures and vibrations, from starts that learned potentials proposed, and r²SCAN+rVV10, optB88-vdW and RPBE are single points on those structures. optB88-vdW is close kin to rev-vdW-DF2, so their agreement shows little, and RPBE has no dispersion, so it binds large fragments too weakly. A star marks what is adsorbed. Each fragment is alone in its cell on a clean face, where a film that grows is crowded and rough. Energies are electronic, with no zero-point energy unless they say so. Against 15 barriers of small molecules on Ru, Rh, Ir and NiAl, derived from measurements (three are those of functionals that match molecular beams, one of them RPBE), the mean absolute error was 0.41 eV (46% of the mean size) in rev-vdW-DF2, 0.50 (55%) in r²SCAN+rVV10, 0.35 (39%) in optB88-vdW and 0.16 (18%) in RPBE. On average rev-vdW-DF2 put the 7 from the gas 0.56 eV (77%) too low, the 5 splittings on the surface 0.29 eV (31%) too low and the 3 recombinations 0.28 eV (22%) too high. In rev-vdW-DF2, 29 differences between them of over 0.2 eV (0.87 on average) were 58% off, and 86% had the right sign. So rev-vdW-DF2 missed our pass mark (0.2 eV and 25%, with differences under 50% off and 85% right in sign). RPBE met it. Trends between faces are barely tested. No measured case had a halogen, a precursor or a large ligand, or was on Mo or a silicide. In all 26 whole reactions that were checked against tabulated enthalpies (of metal halides, carbonyls and RuO₄), all four methods put the way from the gaseous precursor to the film too far uphill, by a mean 1.6 to 1.9 eV a molecule (47% to 57% of the mean size). Their spread doesn't show this error, and how it's shared among the steps is unknown."], "members": [{"member": "Al₃Sc(111)", "note": "The saddle's mode hardly changes the reacting Sc–N distance, so it's mainly another motion, such as a turn, a slide or an approach to the slab.", "rev-vdW-DF2": 0.98, "r²SCAN+rVV10": 1.04, "optB88-vdW": 0.96, "RPBE": 1.08}, {"member": "ScSi(010)", "rev-vdW-DF2": 1.85, "r²SCAN+rVV10": 2.03, "optB88-vdW": 1.82, "RPBE": 1.75}], "agreement": {"margin": 0.05, "all methods but RPBE": {"on_each_member's_sign": {"agree": 2, "disagree": 0}, "on_each_pair's_order": {"agree": 1, "disagree": 0}}, "all methods": {"on_each_member's_sign": {"agree": 2, "disagree": 0}, "on_each_pair's_order": {"agree": 1, "disagree": 0}}, "r²SCAN+rVV10 against rev-vdW-DF2": {"on_each_member's_sign": {"agree": 2, "disagree": 0}, "on_each_pair's_order": {"agree": 1, "disagree": 0}, "mean_difference": 0.12, "mean_absolute_difference_as_percent_of_the_mean_size": 8.5, "mean_absolute_difference_in_changes_between_members_as_percent_of_their_mean_size": 13.8}, "optB88-vdW against rev-vdW-DF2": {"on_each_member's_sign": {"agree": 2, "disagree": 0}, "on_each_pair's_order": {"agree": 1, "disagree": 0}, "mean_difference": -0.025, "mean_absolute_difference_as_percent_of_the_mean_size": 1.8, "mean_absolute_difference_in_changes_between_members_as_percent_of_their_mean_size": 1.1}, "RPBE against rev-vdW-DF2": {"on_each_member's_sign": {"agree": 2, "disagree": 0}, "on_each_pair's_order": {"agree": 1, "disagree": 0}, "mean_difference": 0.0, "mean_absolute_difference_as_percent_of_the_mean_size": 7.1, "mean_absolute_difference_in_changes_between_members_as_percent_of_their_mean_size": 23.0}}}]}